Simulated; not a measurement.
{"formula": "Mo3Ge", "space_group": "Pm-3n", "property": "core-level shift in X-ray photoemission", "of": {"line": "Mo 3d", "reference": "molybdenum, in space group 229"}, "method": {"name": "r²SCAN without spin–orbit coupling, with a core electron lifted to the Fermi level on one atom in a supercell of 32 atoms, and the valence electrons relaxed (ΔSCF). Our own script subtracts the reference crystal's result", "program": "VASP 6.6.1", "known_error": "In our tests on 43 lines of metals it missed the measured shifts by 0.3 eV on average, and Pd's and Pt's in intermetallics were about 0.6 too high."}, "notes": ["A positive shift is a higher binding energy than the reference's. The initial-state part is from the level's depth in the ground state, and the screening part is positive where the hole is screened less well than in the reference. Satellites, vibrations and surfaces are left out.", "The level's depth is from the crystal's own cell, and the screening part from two runs of the supercell with the same settings, with the hole and without. There the hole's atom is a species of its own, and the others may have softer PAW files.", "The reference was calculated at its measured structure."], "values": {"binding_energy_from_the_fermi_level_eV": 227.75, "binding_energy_shift_eV": -0.15, "initial_state_part_eV": -0.02, "screening_part_eV": -0.13, "counted_from": "the Fermi level", "reference_counted_from": "the Fermi level"}, "structure": {"cell": {"a": 4.934}, "sites": [["Mo", "6c", 0.25, 0, 0.5], ["Ge", "2a", 0, 0, 0]], "relaxed_in": "r²SCAN", "starting_structure": "a calculated one from the Materials Project"}, "ground_state": {"method": "r²SCAN", "program": "our DFT code", "energy_above_hull_meV_per_atom": 0, "magnetic_order": "none"}, "run_times": {"this_property": ["VASP, r²SCAN ground state with its core levels, 2 runs: 26 s (1 atom, 24×24×24 k-mesh) and 41 s (8 atoms, 686 k-points) on 16 vCPUs (AMD EPYC).", "VASP, r²SCAN ΔSCF core-level binding energy from a ground state and a core-hole run, 2 runs (4×4×4 k-mesh): 4.3 min (27 atoms) and 5.1 min (32 atoms) on 16 vCPUs (AMD EPYC).", "Together these used 2.8 vCPU-hours.", "Its runs, timed or not, include those on its reference."]}}